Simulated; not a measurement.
{"material": "amorphous Si₄₀As₂₀Se₄₀", "family": "selector and phase-change alloys", "design": {"base": "As", "second": "Se", "second_percent": 40, "third": "Si", "third_percent": 40, "fourth": null, "fourth_percent": 0}, "nominal_atomic_percent": {"As": 20.0, "Se": 40.0, "Si": 40.0}, "method": "One cell of this glass, which learned potentials quenched from the melt and DFT then relaxed. One cell's values scatter about the glass's. The melts were cooled under a load, which was chosen to bring six trial glasses near their measured densities. So fast a quench leaves more disorder than a real glass has, and the composition may really crystallise or unmix. VASP then calculated the cells in r²SCAN+rVV10 at one k-point, without spin. A cell counts as relaxed if no force is over 0.15 eV/Å. A learned potential proposes how the ions follow a strain or a field, and directions in which it slides are pinned. That can leave one cell's modulus a fifth too high. The moduli are Voigt's averages, an upper bound. Neighbours are counted within 0.4 Å of the sum of their covalent radii but not across four-membered rings, and their means are over the atoms. The mean bond length averages each kind of bond's median. The formation energy is from the elements' crystals and molecules, whose runs had their own cutoff and k-meshes, with no correction. The electrons' responses are plain r²SCAN's. The spectrum is of independent electrons on a finer mesh, with the empty bands raised by HSE06's shift. Tauc's line is fitted where α is 100,000 to 400,000 per cm. The index is at 1550 nm, from that spectrum alone. The index leaves out the defects' absorption, below the Tauc gap or under 0.25 eV in r²SCAN. A nearly gapless cell's index can be a fifth from the others'.", "check_against_measurements": {"summary": "Against measurements on chalcogenide films and glasses, this method's mean error, and its root-mean-square error in a change, were: density 3% low and 4% (32 cases, and 1 with no value); Young's modulus 14% low and 20% (32 cases); index 7% high and 11% (18 cases); dielectric constant κ 4% high and 24% (8 cases, and 2 with no value); Tauc gap 22% low and 29% (27 cases). Over amorphous materials of all sorts, they were 1% high and 2% for 50 bond lengths, and 1% high and 13% for 53 coordination numbers. Between like materials the Tauc gap did no better than predicting no change. There were too few cases to judge dielectric constant κ. No formation energy or thermal conductivity was compared.", "properties": {"density": {"bar": "met", "least_change_taken_as_resolved": "10%"}, "Young's modulus": {"bar": "missed, with an error in a change of 20%, against a bar of 13% and 44% for predicting no change", "least_change_taken_as_resolved": "22%"}, "refractive index": {"bar": "missed, with an error in a change of 11%, against a bar of 3.5% and 22% for predicting no change", "least_change_taken_as_resolved": "13%"}, "mean bond length": {"bar": "missed, with an error in a change of 2.7% among films, against a bar of 2% and 22% for predicting no change", "least_change_taken_as_resolved": "4%"}, "mean coordination number": {"bar": "missed, with an error in a change of 13% (15% among films), against a bar of 10% and 69% for predicting no change", "least_change_taken_as_resolved": "17%"}}, "failed": {"Tauc gap, between like materials": "an error in a change of 29%, against a bar of 9% and 24% for predicting no change"}}, "atoms_in_the_cell": {"As": 20, "Se": 40, "Si": 40}, "density_g_per_cm3": 3.494, "youngs_modulus_gpa": 30.693, "mean_coordination": 3.02, "mean_bond_length_angstrom": 2.345, "formation_energy_ev_per_atom": -0.169, "static_dielectric_constant": 9.129, "refractive_index": 2.669, "tauc_gap_ev": 1.748, "bulk_modulus_gpa": 19.995, "shear_modulus_gpa": 12.335, "electronic_dielectric_constant": 7.034, "hse06_gap_between_levels_at_gamma_ev": 0.682, "failures": [], "structure_from_the_learned_potential": {"cubic_cell_side_angstrom": 13.972, "positions_angstrom": {"As": [[8.334, 1.978, 1.876], [11.494, 0.713, 0.347], [3.464, 9.597, 9.162], [13.143, 12.983, 13.778], [2.163, 1.245, 7.389], [3.79, 12.06, 9.563], [9.606, 8.535, 4.459], [9.374, 13.793, 11.477], [10.197, 3.205, 5.122], [11.07, 6.155, 7.251], [9.156, 6.542, 3.022], [0.45, 5.392, 2.982], [7.073, 10.814, 4.193], [5.745, 0.285, 4.601], [8.579, 6.495, 6.749], [3.324, 0.157, 4.05], [10.536, 11.886, 10.362], [4.407, 9.729, 6.844], [2.998, 2.301, 5.259], [12.011, 0.775, 2.811]], "Se": [[8.778, 3.983, 12.447], [6.845, 3.848, 9.239], [4.623, 2.175, 1.696], [2.007, 7.753, 11.683], [10.083, 10.806, 6.623], [5.244, 12.288, 1.127], [0.174, 1.899, 2.708], [8.619, 6.747, 10.276], [1.096, 11.828, 6.152], [13.828, 1.128, 6.598], [12.363, 11.171, 3.504], [6.226, 0.865, 12.4], [2.545, 0.541, 13.097], [12.251, 8.127, 10.617], [9.34, 13.874, 4.703], [5.373, 6.231, 11.783], [12.819, 8.677, 6.118], [1.503, 10.274, 0.583], [7.654, 9.201, 0.934], [3.385, 10.464, 3.555], [2.168, 4.399, 13.462], [5.742, 7.465, 4.304], [4.067, 7.883, 0.849], [3.712, 5.56, 7.055], [11.403, 9.12, 0.503], [7.384, 10.686, 8.915], [0.51, 5.826, 8.804], [7.077, 0.521, 8.526], [6.569, 3.87, 5.009], [1.079, 9.603, 8.679], [13.787, 6.751, 0.244], [10.661, 4.062, 8.493], [13.949, 2.162, 11.316], [3.51, 5.007, 3.266], [5.525, 10.221, 12.225], [3.714, 3.087, 10.63], [11.339, 4.236, 1.37], [6.681, 5.4, 1.295], [9.487, 10.294, 11.861], [0.425, 12.414, 10.6]], "Si": [[6.296, 2.168, 3.239], [11.916, 8.979, 4.023], [7.191, 13.634, 10.654], [0.658, 2.437, 4.909], [6.524, 12.723, 2.961], [7.436, 2.48, 13.493], [0.962, 7.61, 3.331], [4.781, 5.538, 5.04], [8.806, 10.021, 2.786], [0.489, 7.837, 9.97], [2.476, 8.928, 2.143], [10.799, 10.943, 1.891], [12.636, 9.572, 12.41], [8.467, 11.954, 5.751], [2.065, 2.543, 12.119], [6.899, 12.431, 7.466], [8.664, 5.1, 8.628], [7.262, 5.132, 11.08], [5.001, 6.496, 2.358], [6.804, 11.12, 13.893], [0.503, 0.092, 12.175], [5.956, 11.616, 10.446], [10.071, 12.882, 0.914], [11.787, 5.03, 5.209], [12.816, 7.627, 2.221], [4.59, 12.055, 7.314], [8.797, 12.124, 13.075], [2.879, 13.246, 6.217], [2.424, 10.037, 5.621], [4.229, 4.357, 12.46], [11.441, 5.874, 3.004], [8.589, 13.664, 2.547], [10.525, 2.697, 2.814], [1.03, 8.167, 5.572], [0.605, 8.65, 13.243], [5.611, 3.653, 0.252], [0.151, 4.701, 5.228], [1.415, 6.118, 6.691], [8.704, 5.056, 4.862], [12.479, 11.832, 11.776]]}}, "structure_relaxed_by_dft": {"cubic_cell_side_angstrom": 14.005, "positions_angstrom": {"As": [[8.339, 2.035, 1.955], [11.493, 0.715, 0.355], [3.476, 9.601, 9.159], [13.151, 12.99, 13.875], [2.085, 1.1, 7.392], [3.776, 12.086, 9.527], [9.55, 8.542, 4.437], [9.404, 13.759, 11.449], [10.336, 3.312, 5.155], [11.141, 6.294, 7.226], [9.331, 6.526, 2.999], [0.433, 5.184, 2.894], [7.108, 10.869, 4.227], [5.733, 0.316, 4.619], [8.635, 6.566, 6.763], [3.328, 0.144, 4.016], [10.562, 11.816, 10.391], [4.42, 9.672, 6.851], [2.961, 2.245, 5.295], [11.967, 0.801, 2.82]], "Se": [[8.808, 3.992, 12.541], [6.959, 3.855, 9.259], [4.594, 2.255, 1.76], [2.014, 7.757, 11.651], [10.152, 10.987, 6.742], [5.241, 12.34, 1.155], [0.094, 1.98, 2.679], [8.686, 6.747, 10.354], [1.122, 11.757, 6.046], [13.801, 1.014, 6.509], [12.179, 11.382, 3.609], [6.311, 0.793, 12.537], [2.563, 0.483, 13.179], [12.289, 8.195, 10.61], [9.26, 0.025, 4.753], [5.41, 6.209, 11.793], [12.89, 8.761, 6.09], [1.527, 10.203, 0.561], [7.624, 9.238, 0.893], [3.425, 10.372, 3.514], [2.222, 4.411, 13.482], [5.844, 7.449, 4.307], [4.084, 7.819, 0.838], [3.761, 5.646, 7.099], [11.452, 9.159, 0.573], [7.392, 10.738, 8.95], [0.462, 5.863, 8.728], [7.014, 0.531, 8.546], [6.612, 3.879, 5.09], [1.1, 9.621, 8.644], [13.766, 6.752, 0.226], [10.763, 4.175, 8.488], [13.997, 2.143, 11.452], [3.461, 5.094, 3.354], [5.468, 10.323, 12.251], [3.765, 2.997, 10.697], [11.31, 4.283, 1.317], [6.72, 5.392, 1.336], [9.515, 10.274, 11.966], [0.414, 12.425, 10.688]], "Si": [[6.288, 2.229, 3.286], [11.845, 9.141, 4.062], [7.192, 13.68, 10.678], [0.626, 2.408, 4.893], [6.532, 12.775, 2.995], [7.479, 2.479, 13.603], [0.878, 7.485, 3.212], [4.838, 5.549, 5.076], [8.762, 10.03, 2.765], [0.497, 7.86, 9.946], [2.463, 8.824, 2.134], [10.751, 11.014, 1.919], [12.691, 9.576, 12.445], [8.518, 12.029, 5.786], [2.106, 2.508, 12.203], [6.893, 12.466, 7.469], [8.74, 5.158, 8.636], [7.321, 5.126, 11.122], [5.014, 6.477, 2.389], [6.78, 11.18, 13.922], [0.508, 0.058, 12.28], [5.939, 11.688, 10.461], [10.011, 12.944, 0.928], [11.905, 5.155, 5.194], [12.771, 7.888, 2.267], [4.597, 12.016, 7.275], [8.776, 12.152, 13.101], [2.884, 13.193, 6.162], [2.458, 9.947, 5.57], [4.285, 4.331, 12.488], [11.72, 5.915, 2.975], [8.569, 13.754, 2.58], [10.57, 2.797, 2.835], [1.018, 8.11, 5.445], [0.607, 8.585, 13.261], [5.637, 3.667, 0.284], [0.207, 4.674, 5.186], [1.456, 6.112, 6.638], [8.799, 5.124, 4.868], [12.494, 11.848, 11.851]]}}, "run_times": ["melt and quench on a learned NEP in LAMMPS, and an anneal on PET-MAD-S 1.6, 6 runs (100 atoms): 1,420 to 1,557 s each on 4 vCPUs (AMD EPYC).", "r²SCAN+rVV10 relaxation in VASP, 6 runs (100 atoms): 250 to 1,049 s each on 16 vCPUs (AMD EPYC, Intel Xeon).", "r²SCAN response to a field in VASP, 4 runs (100 atoms): 1,556 to 4,089 s each on 16 vCPUs (AMD EPYC, Intel Xeon).", "r²SCAN+rVV10 force constants in VASP, 4 runs (100 atoms): 486 to 772 s each on 16 vCPUs (AMD EPYC).", "r²SCAN+rVV10 elastic constants in VASP, 6 runs (100 atoms): 947 to 1,293 s each on 16 vCPUs (AMD EPYC).", "HSE06 levels in VASP, 4 runs (100 atoms): 107 to 353 s each on 16 vCPUs (AMD EPYC, Intel Xeon).", "r²SCAN optical spectrum in VASP, 4 runs (100 atoms): 385 to 647 s each on 16 vCPUs (AMD EPYC)."]}